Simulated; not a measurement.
{"material": "amorphous Ti₄₉Ge₃₄Al₁₇ oxide", "nominal_atomic_percent": {"Al": 5.83, "Ge": 11.66, "O": 65.69, "Ti": 16.81}, "how_its_cells_were_made": "The learned potential PET-MAD-S 1.6 cooled 6 melts of about 102 atoms (starting temperature 3200 to 3600 K) at 69 to 79 K/ps, with its pressure corrected to DFT's, to 45% of their starting temperature, and then to 300 K in a few ps. VASP, in r²SCAN+rVV10 without spin, then relaxed each glass's atoms and volume at 0 K. Springs kept the hot anions from pairing. So fast a quench leaves more disorder than a real glass has, and the composition may really crystallise or unmix.", "cell": "Number 2 of 6. One cell's values scatter about the glass's.", "atoms_in_the_cell": {"Al": 6, "Ge": 12, "O": 67, "Ti": 17}, "structure": {"method": "A learned potential's quench, last relaxed in r²SCAN+rVV10 by our DFT code.", "cubic_cell_side_angstrom": 10.869, "positions_angstrom": {"Al": [[4.64, 3.8, 3.68], [10.85, 4.26, 6.2], [9.34, 8.26, 2.01], [2.55, 2.07, 5.25], [10.78, 1.47, 6.61], [2.65, 0.32, 7.98]], "Ge": [[0.45, 0.99, 0.15], [4.87, 5.31, 7.55], [6.5, 1.37, 9.46], [7.55, 9.23, 9.91], [2.06, 8.35, 7.52], [6.81, 6.84, 0.97], [7.37, 8.91, 6.75], [8.66, 5.49, 3.8], [9.54, 2.36, 8.94], [6.01, 0.94, 3.88], [3.91, 1.48, 10.78], [8.39, 5.14, 9.86]], "O": [[7.78, 2.45, 9.08], [10.31, 0.94, 4.93], [4.09, 2.87, 5.07], [7.8, 4.93, 8.26], [9.6, 3.86, 10.15], [0.79, 5.62, 9.9], [2.89, 1.24, 9.44], [0.31, 8.54, 7.95], [5.07, 3.61, 7.53], [9.54, 0.77, 7.97], [5.41, 7.3, 1.85], [10.33, 5.64, 7.39], [6.29, 6.05, 6.8], [1.35, 0.07, 1.44], [0.44, 2.22, 9.62], [5.49, 0.96, 8.13], [8.18, 6.92, 2.04], [7.68, 6.56, 4.79], [5.01, 4.28, 1.74], [3.27, 6.08, 0.95], [0.86, 10.32, 10.05], [5.83, 2.51, 3.08], [0.43, 2.4, 1.26], [4.16, 10.83, 0.77], [0.98, 0.25, 7.4], [1.97, 6.71, 8.16], [8.54, 7.58, 7.1], [2.92, 4.23, 3.21], [2.31, 7.93, 10.42], [2.02, 1.27, 3.73], [1.12, 2.75, 6.01], [6.79, 9.42, 8.3], [9.57, 0.76, 10.72], [8.33, 9.39, 0.99], [7.13, 5.13, 0.28], [10.2, 6.11, 3.24], [9.53, 9.02, 3.58], [6.99, 10.87, 10.48], [0.05, 3.43, 3.63], [6.31, 1.33, 5.54], [4.13, 7.4, 4.13], [2.84, 9.06, 2.1], [4.32, 5.87, 9.09], [1.97, 8.19, 5.78], [9.21, 9.19, 9.37], [6.08, 8.47, 5.68], [0.04, 8.23, 1.19], [3.22, 2.18, 1.38], [8.36, 10.09, 5.91], [7.61, 2.08, 1.12], [9.22, 4.71, 5.38], [2.56, 4.04, 10.42], [5.43, 2.33, 10.51], [6.76, 7.72, 10.34], [1.19, 5.32, 5.26], [9.72, 0.65, 2.5], [9.32, 6.61, 9.87], [3.92, 6.02, 6.21], [1.08, 4.73, 1.49], [7.39, 0.11, 3.22], [10.04, 3.03, 7.35], [5.61, 5.13, 4.22], [3.15, 9.52, 8.08], [4.49, 0.13, 3.56], [8.0, 4.24, 2.79], [2.01, 6.69, 3.24], [3.34, 1.12, 6.56]], "Ti": [[0.27, 1.74, 3.17], [5.02, 1.99, 6.66], [5.69, 6.71, 5.06], [3.18, 0.17, 2.3], [10.75, 6.75, 8.69], [0.7, 3.92, 10.77], [10.49, 10.19, 8.65], [3.62, 7.39, 2.34], [8.37, 0.39, 1.27], [6.78, 3.52, 1.69], [3.21, 4.2, 1.39], [0.87, 5.12, 3.29], [2.54, 6.66, 5.08], [2.69, 6.13, 9.95], [1.46, 9.06, 0.65], [9.01, 10.54, 4.28], [8.26, 5.86, 6.71]]}}, "density": {"method": "The volume that VASP's r²SCAN+rVV10 gave after the learned potential's quench.", "known_error": "It was 4% from the measured density (root mean square) in 45 oxide glasses and dense films.", "g_per_cm3": 3.78}, "thermal_conductivity": {"method": "Calculated by the harmonic theory of Allen and Feldman, in r²SCAN+rVV10 without spin, by our plane-wave PAW DFT code. That relaxed the cell's atoms again at its volume, to 0.003 eV/Å, and found its force constants by perturbation theory, at 500 eV and Γ. They were interpolated to 4×4×4 wavevectors, with the long-ranged forces of the Born charges. A mode's diffusivity sums its couplings to the others by the heat flux, and we gave that sum's delta function a Gaussian's standard deviation of 1.2 meV, which is four spacings of the lower half of the modes. The modes have Bose–Einstein statistics, and the structure is frozen at every temperature. Anharmonicity, the long free paths of sound waves, any electrons' heat and a film's interfaces are left out.", "known_error": "It usually reads low, and it failed its check on films. For about 55 bulk oxide glasses at room temperature, it gave a median 0.8 of the measured value, and 0.65 to 1.1 for eight in ten. About a quarter of those were measured as diffusivities, which we multiplied by our own heat capacities. For 19 oxide and nitride films the median was 0.8 too, but that range was 0.5 to 1.6, and it predicted the changes between one laboratory's films no better than assuming none. In–Zn and In–Ga–Zn oxides read 0.45 to 0.75, and no oxide of Hf or Zr could be checked. Other temperatures are nearly unchecked, and the cold values can be much lower still, as Si₃N₄'s was at 100 K.", "at_300_k_w_per_m_k": 0.945, "along_x_y_and_z_at_300_k_w_per_m_k": [0.964, 0.871, 1.0], "by_temperature_w_per_m_k": {"100 K": 0.443, "150 K": 0.635, "200 K": 0.772, "250 K": 0.872, "300 K": 0.945, "400 K": 1.04, "500 K": 1.1, "600 K": 1.13}}, "dielectric_response": {"method": "Perturbation theory in r²SCAN+rVV10 by our DFT code, on a shifted 2×2×2 mesh, with the ions' part from the harmonic modes at Γ. One soft mode can dominate that part in a cell.", "known_error": "These weren't themselves checked against measurements. In 356 oxide cells both constants were a median 2% above those of a method in VASP, whose static constant erred by about 25% against measured oxides. That one was 1.6 to 1.8 times too high for five of nine films with much La or Zr, and only 0.4 to 0.6 of the four highest measured constants, those of Nb₂O₅, SrTa₂O₆, LaLuO₃ and a bismuth borate.", "electronic_dielectric_constant": 3.9, "static_dielectric_constant": 13.8, "mean_born_charges_e": {"Al": 3.11, "Ge": 3.84, "O": -2.15, "Ti": 4.68}}, "run_times": ["r²SCAN+rVV10 relaxation, perturbation theory with a field and Allen–Feldman sums in our DFT code (102 atoms): 537 s on 16 vCPUs (AMD EPYC)."]}